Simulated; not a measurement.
{"formula": "LiNi2P2", "space_group": "I4/mmm", "property": "plasma frequency and Fermi velocity", "method": {"name": "r²SCAN", "program": "The DFT code and BoltzTraP2 26.3.1", "known_error": "In our tests on 28 metals, its plasma frequencies missed the measured ones by 13% in the median and were mostly too high, most of all in the magnets Fe and FeSn, at 1.7 and 2.6 times the measured."}, "notes": ["BoltzTraP2 interpolated the bands from 712 irreducible k-points. The sums over the Fermi surface are at 300 K, without spin–orbit coupling. The plasma frequency is Drude's, unscreened. All electrons are taken to have one mean free path λ, which isn't calculated. Correlations that make electrons heavier are left out."], "structure": {"cell": {"a": 3.733, "c": 9.143}, "sites": [["Li", "2a", 0, 0, 0], ["Ni", "4d", 0, 0.5, 0.25], ["P", "4e", 0, 0, 0.3817]], "relaxed_in": "r²SCAN", "starting_structure": "a measured one from the Crystallography Open Database"}, "values": {"plasma_frequency_eV": 4.51, "rms_fermi_velocity_1e5_m_per_s": 4.53, "resistivity_times_mean_free_path_1e-16_ohm_m2": 11.3, "lowest_plasma_frequency_eV": 4.42, "highest_plasma_frequency_eV": 4.55, "resistivity_times_mean_free_path_along_best_axis_1e-16_ohm_m2": 11.0, "resistivity_times_mean_free_path_along_worst_axis_1e-16_ohm_m2": 12.0}, "ground_state": {"method": "r²SCAN", "program": "dft", "energy_above_hull_meV_per_atom": 0, "magnetic_order": "none"}, "notes_on_the_results": {"notes": ["The plasma frequency is 4.55 eV in the ab plane and 4.42 along c, with a root mean square of 4.51.", "The resistivity times λ is 11.0 × 10⁻¹⁶ Ω m² in the ab plane and 12.0 along c, with a harmonic mean of 11.3."]}, "run_times": {"this_property": ["r²SCAN single point with band energies, 4 runs (5 atoms, 864 k-points): from 8 s (bands at 108 k-points) to 11 s (bands at 320 k-points) on 4 vCPUs (AMD EPYC), summing to 41 s.", "r²SCAN single point with band energies (5 atoms, 864 k-points, bands at 712 k-points): 9 s on 16 vCPUs (AMD EPYC).", "BoltzTraP2, band interpolation and Boltzmann transport, 3 runs (5 atoms, 3 bands): from 6 s (108 irreducible k-points) to 10 s (712 irreducible k-points) on 4 vCPUs (AMD EPYC), summing to 23 s.", "Together these used 6.7 vCPU-minutes."]}}